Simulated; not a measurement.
{"formula": "ZnTa2O6", "space_group": "P4_2/mnm", "property": "formation and cohesive energy", "units": {"formation energy": "eV per atom", "cohesive energy": "eV per atom"}, "notes": ["These energies are for 0 K, without zero-point motion, and without spin–orbit coupling unless their method names it.", "The starting structure is a calculated one from the Materials Cloud three-dimensional crystals database, as copied in the data set Massive Atomic Diversity, with 18 atoms in the primitive cell.", "This is the trirutile form. The usual form is orthorhombic, so a measurement may be of that.", "A method without structure_from relaxed the crystal itself. Its time sums all of its runs on this crystal, with any search of magnetic orders. A method with structure_from starts from that ground state, whose runs its time leaves out, and so does one with relaxed_again_from, which then relaxes the crystal by its own method. Runs on elements and free atoms, which many crystals share, are mostly left out too. Machines differ, so like runs' times can differ severalfold. K-points are counted before symmetry."], "calculated": {"the local density approximation": [{"method": "LDA", "program": "dft", "notes": ["Its PAW files were made for PBE, and in tests two programs' LDA formation energies typically differed by 0.01 eV per atom, and by 0.02 in oxides."], "values": {"formation energy": -2.845}, "vCPU_hours": 0.069, "longest_run": "LDA single point with band energies (18 atoms, 75 k-points, bands at 58 k-points): 16 s on 4 vCPUs (Intel Xeon)"}], "GGAs": [{"method": "BLYP", "program": "dft", "values": {"formation energy": -2.665}, "vCPU_hours": 0.07, "longest_run": "BLYP single point with band energies (18 atoms, 75 k-points, bands at 45 k-points): 17 s on 4 vCPUs (Intel Xeon)"}, {"method": "PBE", "program": "dft", "values": {"formation energy": -2.518}, "vCPU_hours": 0.07, "longest_run": "PBE single point with band energies (18 atoms, 75 k-points, bands at 58 k-points): 16 s on 4 vCPUs (Intel Xeon)"}, {"method": "PBEsol", "program": "dft", "values": {"formation energy": -2.582}, "vCPU_hours": 0.069, "longest_run": "PBEsol single point with band energies (18 atoms, 75 k-points, bands at 58 k-points): 17 s on 4 vCPUs (Intel Xeon)"}, {"method": "revPBE", "program": "dft", "values": {"formation energy": -2.369}, "vCPU_hours": 0.067, "longest_run": "revPBE single point with band energies (18 atoms, 75 k-points, bands at 45 k-points): 15 s on 4 vCPUs (Intel Xeon)"}, {"method": "RPBE", "program": "dft", "values": {"formation energy": -2.361}, "vCPU_hours": 0.07, "longest_run": "RPBE relaxation (18 atoms, 75 k-points, 7 steps): 15 s on 4 vCPUs (Intel Xeon)"}], "GGAs with dispersion forces": [{"method": "PBE+D3", "program": "dft", "values": {"formation energy": -2.538}, "vCPU_hours": 0.063, "longest_run": "PBE+D3 single point with band energies (18 atoms, 75 k-points, bands at 58 k-points): 16 s on 4 vCPUs (Intel Xeon)"}, {"method": "revPBE+D3", "program": "dft", "values": {"formation energy": -2.421}, "vCPU_hours": 0.07, "longest_run": "revPBE+D3 single point with band energies (18 atoms, 75 k-points, bands at 58 k-points): 17 s on 4 vCPUs (Intel Xeon)"}], "meta-GGAs": [{"method": "r²SCAN", "program": "dft", "values": {"formation energy": -2.786, "cohesive energy": 6.61}, "vCPU_hours": 0.11, "longest_run": "r²SCAN relaxation (18 atoms, 75 k-points, 5 steps): 15 s on 4 vCPUs (Intel Xeon)"}, {"method": "r²SCAN+D3", "program": "dft", "values": {"formation energy": -2.797}, "vCPU_hours": 0.081, "longest_run": "r²SCAN+D3 single point (18 atoms, 192 k-points): 15 s on 4 vCPUs (Intel Xeon)"}, {"method": "r²SCAN+D4", "program": "dft", "values": {"formation energy": -2.827}, "vCPU_hours": 0.076, "longest_run": "r²SCAN+D4 single point (18 atoms, 192 k-points): 15 s on 4 vCPUs (Intel Xeon)"}, {"method": "r²SCAN+rVV10", "program": "dft", "values": {"formation energy": -2.83, "cohesive energy": 6.77}, "vCPU_hours": 0.089, "longest_run": "r²SCAN+rVV10 single point (18 atoms, 192 k-points): 18 s on 4 vCPUs (Intel Xeon)"}, {"method": "r²SCAN+rVV10, corrected for spin–orbit coupling", "program": "dft", "structure_from": "r²SCAN+rVV10", "spin_orbit_shift_from": {"formation energy": "r²SCAN+rVV10+SOC"}, "values": {"formation energy": -2.827}, "vCPU_hours": 0.027, "longest_run": "r²SCAN+rVV10+SOC single point with band energies (18 atoms, 36 k-points, bands at 11 k-points): 6 s on 16 vCPUs (AMD EPYC)"}, {"method": "r²SCAN, corrected for spin–orbit coupling", "program": "dft", "structure_from": "r²SCAN", "spin_orbit_shift_from": {"formation energy": "r²SCAN+SOC"}, "values": {"formation energy": -2.783}, "vCPU_hours": 0.027, "longest_run": "r²SCAN+SOC single point with band energies (18 atoms, 36 k-points, bands at 11 k-points): 6 s on 16 vCPUs (AMD EPYC)"}], "hybrid functionals": [{"method": "B3LYP", "program": "dft", "values": {"formation energy": -2.809}, "vCPU_hours": 0.31, "longest_run": "B3LYP relaxation (18 atoms, 18 k-points, 6 steps): 29 s on 16 vCPUs (AMD EPYC)"}, {"method": "HSE06", "program": "dft", "values": {"formation energy": -2.639}, "vCPU_hours": 0.36, "longest_run": "HSE06 relaxation (18 atoms, 18 k-points, 5 steps): 35 s on 16 vCPUs (Intel Xeon)"}, {"method": "HSE06+D3", "program": "dft", "values": {"formation energy": -2.619}, "vCPU_hours": 0.31, "longest_run": "HSE06+D3 relaxation (18 atoms, 18 k-points, 6 steps): 28 s on 16 vCPUs (Intel Xeon)"}, {"method": "HSEsol", "program": "dft", "values": {"formation energy": -2.705}, "vCPU_hours": 0.74, "longest_run": "HSEsol relaxation (18 atoms, 18 k-points, 6 steps): 1.7 min on 16 vCPUs (Intel Xeon)"}, {"method": "PBE0", "program": "dft", "values": {"formation energy": -2.658}, "vCPU_hours": 0.26, "longest_run": "PBE0 relaxation (18 atoms, 18 k-points, 5 steps): 21 s on 16 vCPUs (AMD EPYC)"}, {"method": "r²SCAN0", "program": "dft", "values": {"formation energy": -2.841}, "vCPU_hours": 0.25, "longest_run": "r²SCAN0 relaxation (18 atoms, 18 k-points, 6 steps): 20 s on 16 vCPUs (AMD EPYC)"}, {"method": "r²SCANh", "program": "dft", "values": {"formation energy": -2.807}, "vCPU_hours": 0.23, "longest_run": "r²SCANh relaxation (18 atoms, 18 k-points, 5 steps): 17 s on 16 vCPUs (AMD EPYC)"}, {"method": "HSE06, corrected for spin–orbit coupling", "program": "dft", "structure_from": "HSE06", "spin_orbit_shift_from": {"formation energy": "r²SCAN+SOC"}, "values": {"formation energy": -2.636}, "vCPU_hours": 0.26, "longest_run": "HSE06+SOC single point with band energies (18 atoms, 18 k-points, bands at 1 k-point): 52 s on 16 vCPUs (AMD EPYC)"}]}}